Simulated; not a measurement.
{"material": "amorphous Al₂O₃", "defect": "As in place of O", "method": "These results are calculated by density functional theory, in the hybrid HSE06 unless a key names another functional. The film is modelled by 6 periodic cells, with no surface, which were chosen from 8 for a low energy and a wide gap. First the learned potential PET-MAD-S 1.6 quenched them from the melt at about 60 K/ps, with springs to keep hot anions from pairing. r²SCAN then aged each by keeping whichever of over 100 local disturbances lowered it, and r²SCAN+rVV10 relaxed it to zero stress. Plain r²SCAN then relaxed its atoms once more. Each site is a random O atom of a cell. The film only relaxes about the defect, and isn't melted or annealed with it, so an impurity that was there during growth may be bonded otherwise. Our plane-wave PAW DFT code relaxed each charge at fixed volume and spin, first in r²SCAN (500 eV) from distorted starts and from the neighbouring charges' structures, and then in HSE06 (450 eV) from the best of those, at the k-point (¼, ¼, ¼), with Γ too for the band edges. Spin–orbit coupling and zero-point motion are left out. Charged cells have Kumagai and Oba's correction, and vertical levels that of Gake et al., both in our own code, with the film's dielectric constants from perturbation theory in r²SCAN, at Γ in one to three of its cells.", "known_error": "In our tests, mostly on vacancies, H and main-group guests in oxides and nitrides, a site's thermodynamic level in HSE06 moved by 0.05 eV in VASP at the same structures (root mean square), by 0.2 in a cell four times as large, and by 0.2 with 60% more starts, which moved a mean of six sites by 0.1. Most hardly moved, and a few by 1 eV or more. Those starts moved HSE06's vertical levels by 0.4 eV, and formation energies in both HSE06 and r²SCAN by 0.2, apart from two sites in Si₃N₄. Where we compared them, HSE06's gaps of such cells lay from about 1.5 eV under measured ones (SiO₂ and AlN) to about 1 over (Nb₂O₅), so whether a level near an edge is in a real film's gap isn't settled.", "check_against_measurements": "In HSE06, eleven vertical levels in amorphous oxides were 0.9 eV from measured absorption, photoemission and detrapping energies (root mean square), which misses our bar of 0.6, though an absorption also has the attraction that these leave out. The error in a change was 1.2 eV, against 2.1 for predicting none. HSE06's thermodynamic levels in two silicate glasses failed against redox potentials in melts: under 80% of pairs were in order, and changes were worse than predicting none. A melt compensates each charge and these cells don't, and the errors follow the defect's charge, by about 1 eV for each unit.", "definitions": "A level is the Fermi level at which two relaxed charges are equal in energy, whatever barrier lies between them. A vertical level keeps the atoms of its first charge, and has no attraction between electron and hole. Each method's edges are its own highest filled and lowest empty levels of the same cell with nothing added. They can be tail states, and they and the film's own traps can lie on the miscoordinated atoms that a fast quench leaves. U is the level at which a charge gains an electron less that at which it loses one. It is given only at sites where every carrier is on or beside the defect, so its mean needn't be the difference of the mean levels. A carrier counts as spread if under about half of it lies in a sphere of 15 atoms' volume. So small a cell can't hold a shallow, hydrogen-like state. A state with no unpaired electron is spin-restricted. Each method has its own state of each charge, which is the lowest that it found, except that one with a spread carrier has to be 0.7 eV lower to count, and one with a carrier trapped elsewhere 0.5 eV. Charges that weren't tried can be lower, as the film itself can trap further carriers. A bond is any contact within 0.45 Å of the covalent radii's sum that no third atom bridges at over 80°. Formation energies have the Fermi level at the method's own valence edge, and exchange atoms with black As and O₂ molecules. They leave out what the glass itself gained, where undoing the defect shows a gain. An atom's spin or share is that in its Voronoi cell.", "charges_tried": ["+1", "0", "−1"], "site": "6 of 6", "place_angstrom": [7.9, 10.87, 6.22], "bonds_of_the_O_that_was_there_in_r2scan": "Al at 1.78, Al at 1.85, Al at 1.87 Å", "the_host_cells_atoms_by_number_of_bonds_in_r2scan": {"Al": {"4": 23, "5": 18, "6": 3}, "O": {"2": 2, "3": 60, "4": 4}}, "structure_before_relaxing_made_from_the_r2scan_host": {"lattice_angstrom": [[10.379, -0.126, -0.168], [-0.122, 10.994, 0.298], [-0.164, 0.294, 10.325]], "positions_angstrom": {"Al1": [9.37, 5.5, 9.98], "Al2": [4.65, 4.14, 8.92], "Al3": [6.24, 9.67, 0.53], "Al4": [5.31, 1.0, 8.33], "Al5": [2.15, 4.43, 6.67], "Al6": [9.16, 10.41, 7.39], "Al7": [10.15, 7.38, 1.06], "Al8": [6.72, 7.25, 6.27], "Al9": [5.57, 5.66, 3.26], "Al10": [0.75, 8.6, 6.04], "Al11": [1.83, 10.7, 7.97], "Al12": [3.55, 9.36, 9.43], "Al13": [1.16, 7.33, 8.89], "Al14": [2.05, 1.73, 5.33], "Al15": [7.47, 1.43, 6.8], "Al16": [10.28, 11.08, 3.56], "Al17": [8.65, 8.2, 3.78], "Al18": [3.04, 5.98, 4.01], "Al19": [3.95, 3.55, 1.84], "Al20": [4.0, 6.62, 7.93], "Al21": [2.92, 0.42, 2.65], "Al22": [7.67, 2.97, 0.29], "Al23": [0.22, 1.63, 0.87], "Al24": [8.01, 4.48, 5.14], "Al25": [8.55, 0.62, 9.44], "Al26": [1.61, 8.7, 3.57], "Al27": [1.1, 4.72, 2.21], "Al28": [7.91, 8.29, 9.04], "Al29": [9.87, 2.8, 3.22], "Al30": [7.86, 5.78, 2.03], "Al31": [0.35, 6.05, 4.68], "Al32": [4.38, 8.55, 2.34], "Al33": [7.7, 0.39, 2.15], "Al34": [0.78, 10.07, 10.88], "Al35": [10.03, 5.36, 7.37], "Al36": [4.69, 3.72, 5.64], "Al37": [6.99, 10.04, 4.84], "Al38": [2.98, 2.4, 10.17], "Al39": [3.97, 9.02, 6.15], "Al40": [5.11, 0.81, 4.88], "Al41": [5.52, 6.89, 0.17], "Al42": [7.06, 4.31, 7.69], "Al43": [6.58, 2.65, 3.2], "Al44": [0.52, 2.28, 8.1], "O45": [4.55, 5.19, 4.71], "O46": [7.18, 8.22, 4.81], "O47": [6.41, 8.48, 9.95], "O48": [0.77, 9.97, 4.61], "O49": [6.97, 5.53, 6.29], "O50": [1.69, 1.3, 7.05], "O51": [0.57, 3.09, 1.83], "O52": [8.92, 2.34, 10.09], "O53": [8.6, 4.95, 8.4], "O54": [5.81, 9.51, 2.21], "O55": [10.44, 4.52, 3.46], "O56": [5.61, 1.06, 6.58], "O57": [8.2, 3.13, 3.87], "O58": [7.76, 3.13, 6.46], "O59": [5.17, 9.98, 5.28], "O60": [2.89, 7.78, 8.69], "O61": [2.81, 4.63, 2.67], "O62": [3.76, 3.77, 0.11], "O63": [8.71, 7.18, 10.12], "O64": [0.64, 3.85, 7.33], "O65": [8.39, 4.48, 0.94], "O66": [7.63, 10.67, 0.83], "O67": [3.2, 5.08, 7.87], "O68": [5.5, 3.97, 2.48], "O69": [1.29, 2.3, 9.73], "O70": [0.74, 8.18, -0.24], "O71": [4.92, 7.58, 6.72], "O72": [1.93, 5.6, 5.42], "O73": [5.42, 2.56, 4.56], "O74": [4.33, 7.06, 3.25], "O75": [9.32, 1.2, 2.35], "O76": [6.41, 3.8, 9.38], "O77": [3.05, 9.62, 2.83], "O78": [6.94, 1.99, 1.59], "O79": [3.31, 0.85, 4.36], "O80": [7.06, 1.18, 8.53], "O81": [4.19, 8.06, 0.6], "O82": [9.46, 1.14, 7.66], "O83": [2.98, 3.16, 5.77], "O84": [8.5, 10.0, 3.59], "O85": [2.47, 8.45, 5.41], "O86": [6.21, 6.28, 1.62], "O87": [0.34, 5.85, 1.19], "O88": [2.14, 10.47, 9.74], "O89": [10.05, 7.63, 4.68], "O90": [1.61, 6.89, 3.4], "O91": [10.93, 8.78, 1.91], "O92": [3.58, 1.74, 1.61], "O93": [5.32, 3.91, 7.24], "O94": [10.02, 11.2, 10.48], "O95": [4.12, 2.17, 8.88], "O96": [3.39, 10.0, 7.56], "O97": [0.5, 5.73, 9.14], "O98": [4.87, 10.58, 9.69], "O99": [1.16, 11.48, 2.37], "O100": [6.63, 0.63, 3.67], "O101": [5.1, 6.08, 9.18], "O102": [7.79, 7.94, 7.4], "O103": [0.53, 7.24, 7.24], "O104": [0.4, 9.88, 7.29], "O105": [7.31, 5.49, 3.72], "O106": [0.53, 1.77, 4.43], "O107": [8.49, 9.93, 8.92], "O108": [8.81, 7.24, 2.33], "O109": [9.52, 5.26, 5.68], "As110": [7.9, 10.87, 6.22]}}, "gap_in_hse06_ev": 5.28, "gap_in_r2scan_ev": 4.16, "levels": [{"charges": "+1/0", "above_valence_edge_in_hse06_ev": 2.83, "below_conduction_edge_in_hse06_ev": 2.45, "above_valence_edge_in_r2scan_ev": 1.83}, {"charges": "0/−1", "above_valence_edge_in_hse06_ev": 2.79, "below_conduction_edge_in_hse06_ev": 2.49, "above_valence_edge_in_r2scan_ev": 1.96}, {"charges": "+1/−1", "above_valence_edge_in_hse06_ev": 2.81, "below_conduction_edge_in_hse06_ev": 2.47, "above_valence_edge_in_r2scan_ev": 1.89}], "vertical_levels": [{"from_charge": "+1", "to_charge": "0", "above_valence_edge_in_hse06_ev": 5.31, "below_conduction_edge_in_hse06_ev": -0.03, "notes_on_hse06": ["Here it lies within the conduction band."]}, {"from_charge": "0", "to_charge": "+1", "above_valence_edge_in_hse06_ev": 0.84, "below_conduction_edge_in_hse06_ev": 4.43}, {"from_charge": "0", "to_charge": "−1", "above_valence_edge_in_hse06_ev": 4.58, "below_conduction_edge_in_hse06_ev": 0.7}, {"from_charge": "−1", "to_charge": "0", "above_valence_edge_in_hse06_ev": 1.19, "below_conduction_edge_in_hse06_ev": 4.08}], "u_by_charge_in_hse06_ev": {"0": -0.04}, "states_in_hse06": [{"charge": "+1", "unpaired_electrons": 0, "carriers": "on or beside the defect", "lowest_of_the_charges_tried_at_fermi_levels": "below 2.81 eV", "formation_energy_in_r2scan_ev": 4.55, "correction_included_in_hse06_ev": 0.29, "bonds_of_the_added_As": "O at 2.01, Al at 2.36, Al at 2.79 Å", "new_bonds_between_anions": ["O102–As110 at 2.01 Å"], "other_minima": [{"uncorrected_energy_over_this_in_hse06_ev": 0.11, "unpaired_electrons": 0}, {"uncorrected_energy_over_this_in_hse06_ev": 0.62, "unpaired_electrons": 2, "carriers": "some trapped elsewhere in the film"}], "unpaired_electrons_tried_in_either_method": [0, 2], "starts": {"HSE06": 3, "r²SCAN": 22}, "largest_force_ev_per_angstrom": 0.021, "relaxed_positions_of_atoms_that_moved_over_0.15_angstrom": {"Al2": [4.69, 4.36, 8.9], "Al3": [6.22, 9.6, 0.7], "Al4": [5.22, 0.56, 8.16], "Al6": [9.65, 10.47, 7.82], "Al8": [6.5, 7.19, 6.15], "Al10": [0.59, 8.87, 6.19], "Al11": [2.27, 11.15, 8.23], "Al12": [3.47, 9.32, 9.59], "Al13": [1.02, 7.58, 8.9], "Al16": [10.57, 11.24, 3.5], "Al18": [3.0, 5.83, 3.98], "Al19": [3.88, 3.42, 1.69], "Al20": [3.88, 6.72, 7.95], "Al21": [3.04, 0.34, 2.6], "Al23": [0.2, 1.69, 0.73], "Al24": [8.08, 4.37, 5.25], "Al25": [8.4, 0.6, 9.57], "Al26": [1.4, 8.64, 3.76], "Al32": [4.1, 8.36, 2.33], "Al33": [7.75, 0.48, 2.26], "Al34": [0.81, 10.2, 11.14], "Al37": [6.39, 9.54, 3.99], "Al38": [3.0, 2.11, 10.01], "Al40": [5.27, 0.75, 4.77], "Al43": [6.7, 3.05, 3.24], "O46": [6.92, 7.77, 4.5], "O47": [6.46, 8.44, 10.1], "O48": [0.66, 10.12, 4.73], "O50": [1.61, 1.42, 6.95], "O54": [5.62, 9.23, 2.33], "O56": [5.77, 0.89, 6.47], "O57": [8.36, 2.96, 4.06], "O59": [4.96, 9.83, 5.09], "O60": [2.78, 7.9, 8.65], "O61": [2.76, 4.52, 2.56], "O62": [3.84, 3.47, -0.09], "O63": [8.78, 7.28, 10.03], "O66": [7.44, 10.77, 0.94], "O68": [5.34, 3.96, 2.39], "O70": [0.82, 8.3, -0.04], "O71": [4.77, 7.56, 6.68], "O73": [5.62, 2.58, 4.59], "O74": [4.24, 6.89, 3.2], "O75": [9.4, 1.11, 2.45], "O77": [2.91, 9.52, 2.86], "O78": [7.13, 2.18, 1.76], "O80": [6.93, 1.05, 8.57], "O81": [4.11, 7.9, 0.62], "O84": [8.1, 9.75, 3.27], "O85": [2.29, 8.54, 5.54], "O88": [2.23, 10.58, 10.01], "O89": [10.18, 7.72, 4.6], "O91": [10.76, 8.83, 2.08], "O92": [3.63, 1.6, 1.47], "O95": [3.72, 1.47, 8.56], "O96": [3.66, 10.15, 7.66], "O97": [0.54, 5.89, 9.08], "O98": [4.88, 10.41, 9.84], "O99": [1.28, 11.42, 2.24], "O100": [6.45, 0.39, 3.49], "O102": [7.4, 8.26, 7.3], "O103": [0.2, 7.51, 7.33], "O104": [0.88, 10.0, 7.69], "O105": [7.2, 5.0, 3.64], "O106": [0.76, 1.89, 4.29], "O108": [8.86, 7.06, 2.43], "As110": [8.12, 9.76, 6.17]}}, {"charge": "0", "unpaired_electrons": 1, "carriers": "on or beside the defect", "formation_energy_in_r2scan_ev": 6.38, "bonds_of_the_added_As": "Al at 2.31, Al at 2.40, Al at 2.69 Å", "atoms_with_most_spin": [{"atom": "As110", "spin": 0.68}], "unpaired_electrons_tried_in_either_method": [1], "starts": {"HSE06": 1, "r²SCAN": 22}, "largest_force_ev_per_angstrom": 0.012, "relaxed_positions_of_atoms_that_moved_over_0.15_angstrom": {"Al6": [9.34, 10.42, 7.55], "Al15": [7.27, 1.58, 6.72], "Al16": [10.41, 11.28, 3.73], "Al32": [4.15, 8.41, 2.25], "Al37": [6.35, 9.64, 3.91], "O46": [6.98, 8.05, 4.62], "O54": [5.65, 9.3, 2.25], "O56": [5.52, 0.93, 6.59], "O59": [4.99, 9.88, 5.09], "O66": [7.47, 10.77, 0.78], "O73": [5.58, 2.53, 4.68], "O78": [7.05, 2.1, 1.61], "O82": [9.68, 1.07, 7.9], "O84": [8.05, 9.79, 3.2], "O94": [9.97, 11.18, 10.63], "O100": [6.34, 0.54, 3.39], "O102": [7.61, 7.98, 7.39], "O104": [0.56, 9.82, 7.43], "O106": [0.68, 1.97, 4.43], "As110": [8.44, 11.18, 5.56]}}, {"charge": "−1", "unpaired_electrons": 0, "lowest_of_the_charges_tried_at_fermi_levels": "above 2.81 eV", "formation_energy_in_r2scan_ev": 8.33, "correction_included_in_hse06_ev": 0.06, "bonds_of_the_added_As": "Al at 2.28, Al at 2.38, Al at 2.38, Al at 2.60 Å", "unpaired_electrons_tried_in_either_method": [0], "starts": {"HSE06": 1, "r²SCAN": 12}, "largest_force_ev_per_angstrom": 0.03, "relaxed_positions_of_atoms_that_moved_over_0.15_angstrom": {"Al6": [9.33, 10.48, 7.56], "Al8": [6.59, 7.23, 6.18], "Al10": [0.64, 8.69, 6.09], "Al15": [7.28, 1.56, 6.72], "Al16": [9.92, 11.25, 4.28], "Al26": [1.45, 8.73, 3.64], "Al32": [4.16, 8.41, 2.3], "Al34": [0.83, 10.23, 11.08], "Al37": [6.43, 9.68, 4.0], "O46": [6.98, 7.98, 4.58], "O47": [6.45, 8.43, 10.11], "O48": [0.69, 10.1, 4.64], "O54": [5.64, 9.32, 2.3], "O56": [5.47, 0.96, 6.59], "O59": [4.94, 9.89, 5.06], "O63": [8.83, 7.27, 10.03], "O66": [7.41, 10.8, 0.75], "O70": [0.87, 8.26, -0.13], "O71": [4.78, 7.54, 6.64], "O73": [5.59, 2.53, 4.69], "O75": [9.44, 1.07, 2.5], "O78": [7.15, 2.12, 1.61], "O82": [9.63, 1.14, 7.86], "O84": [8.06, 9.75, 3.09], "O85": [2.32, 8.49, 5.44], "O94": [9.88, 11.14, 10.55], "O99": [1.44, 11.4, 1.88], "O100": [6.33, 0.6, 3.33], "O102": [7.5, 7.85, 7.46], "O103": [0.38, 7.33, 7.25], "O104": [0.54, 9.88, 7.44], "O106": [0.6, 1.93, 4.51], "As110": [8.06, 10.8, 5.69]}}]}